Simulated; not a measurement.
{"formula": "Bi17W3O34", "space_group": "P1", "property": "relaxed structure and formation energy", "method": {"name": "r²SCAN+U (U = 3 eV on W)", "program": "dft", "known_error": "On oxides and halides with a U in our tests, it missed measured formation enthalpies by 0.03 eV per atom and volumes by 1% on average. Its competing phases and elements may have used any of our builds. Put on one zero, their energies agreed within 0.13 meV per atom in nine of ten, but about one magnetic run in fifty ended in another state."}, "notes": ["The values with spin–orbit coupling rest on a further run, with no atom moved and the spins started along c. All the others leave it out. Without spin–orbit coupling, the formation energy of a compound of Pb or Bi is probably too low.", "The hull is built from a list of measured and predicted phases of these elements, in the same method. Most of those were relaxed by a learned potential and then loosely by DFT, which in a few left the potential's cell as it was.", "The energies of the metals with a U, and of O₂, F₂ and Cl₂, each have a shift that is fitted to measured formation enthalpies.", "A label such as Bi1 counts that element's sites, in the structure's order.", "The formation energy is relative to rhombohedral Bi, W's fitted energy and O₂'s fitted energy.", "Our list of phases has no other structure of this formula, so none was compared.", "The formation energy isn't corrected for spin–orbit coupling.", "The gap in r²SCAN+U may be too narrow, but a U on Mo or W can also open a gap in a crystal that is really a metal.", "The magnetic orders were compared without spin–orbit coupling, which is strong on W, and can change which is lowest.", "r²SCAN+U can choose the wrong magnetic order, or give one to a crystal that really has none.", "A U can give moments to a compound with one d electron that really has none, as it does the metal SrVO₃, and VO₂, whose ions really pair."], "caution": "Some of these results are doubtful; see the notes after them.", "values": {"formation_energy_eV_per_atom": -1.549, "energy_above_hull_meV_per_atom": 49, "band_gap_eV": 1.76, "gap_is_direct": false, "least_direct_gap_eV": 1.82, "density_g_per_cm3": 8.83, "volume_Å3_per_atom": 16.18, "magnetic_order": "ferromagnetic", "kind_of_order_is_decided_in_this_method": false, "net_moment_μB_per_formula_unit": 1.0, "band_gap_with_spin_orbit_eV": 1.58, "dimensions_of_bonding": 3, "is_polar": true, "nearest_neighbours_Å": {"W–O": 1.76, "Bi–O": 2.07}, "neighbours": {"Bi1": "7 O (4 at 2.18 to 2.40 and 3 at 2.87 to 3.03 Å) [2 more O at 3.50 to 3.51 Å]", "Bi2, Bi16 and Bi17": "7 O (4 at 2.17 to 2.40 and 3 at 2.71 to 3.04 Å) [more O from 3.05 Å]", "Bi3": "4 O (3 at 2.07 to 2.14 and 1 at 2.83 Å) [BiO₃ trigonal pyramid; 2 more O at 3.02 to 3.09 Å]", "Bi4, Bi13 and Bi14": "6 O (3 at 2.09 to 2.24 and 3 at 2.59 to 2.89 Å) [more O from 3.28 Å]", "Bi5": "6 O at 2.16 to 2.74 Å", "Bi6": "6 O at 2.16 to 2.80 Å [1 more O at 3.11 Å]", "Bi7 and Bi12": "5 O at 2.07 to 2.60 Å", "Bi8": "6 O (4 at 2.11 to 2.35 and 2 at 2.79 to 2.83 Å)", "Bi9": "5 O (4 at 2.19 to 2.23 and 1 at 2.53 Å)", "Bi10": "5 O at 2.15 to 2.38 Å", "Bi11": "7 O (4 at 2.16 to 2.27, 1 at 2.58 and 2 at 3.03 to 3.05 Å) [2 more O at 3.48 to 3.49 Å]", "Bi15": "5 O at 2.15 to 2.57 Å", "W1": "6 O at 1.79 to 2.20 Å [WO₆ octahedron, uneven bonds, angles 79 to 101°]", "W2": "6 O (4 at 1.76 to 1.96 and 2 at 2.21 to 2.26 Å) [WO₆ octahedron, uneven bonds, angles 78 to 102°]", "W3": "6 O at 1.77 to 2.19 Å", "O1": "4 Bi (1 at 2.15, 2 at 2.40 and 1 at 2.50 Å)", "O2": "3 Bi (1 at 2.22, 1 at 2.23 and 1 at 2.71 Å) and 1 W at 2.26 Å", "O3": "1 W at 1.79 Å and 3 Bi (2 at 2.83 and 1 at 3.03 Å)", "O4, O6 and O28": "1 W at 1.85 to 1.99 Å and 3 Bi (1 at 2.23 to 2.39 and 2 at 2.58 to 2.94 Å)", "O5 and O12": "1 W at 1.77 to 1.80 Å and 2 Bi at 2.68 to 2.79 Å", "O7": "3 Bi (1 at 2.14, 1 at 2.19 and 1 at 2.53 Å, the nearest two 138° apart)", "O8 and O22": "4 Bi (2 at 2.07 to 2.20 and 2 at 2.60 to 2.84 Å, the nearest two 135 to 142° apart)", "O9, O19, O25 and O32": "2 Bi at 2.16 to 2.27 Å and 1 W at 2.01 to 2.21 Å", "O10": "1 W at 1.79 Å and 2 Bi at 2.60 and 3.04 Å", "O11": "1 W at 1.89 Å and 2 Bi at 2.14 and 2.97 Å", "O13 and O15": "3 Bi at 2.16 to 2.35 Å", "O14": "1 W at 1.97 Å and 2 Bi at 2.23 and 2.26 Å", "O16, O24 and O26": "4 Bi (3 at 2.15 to 2.31 and 1 at 2.88 to 3.03 Å)", "O17": "1 W at 1.76 Å and 1 Bi at 2.88 Å (W–O–Bi 130°)", "O18": "3 Bi (1 at 2.12, 1 at 2.21 and 1 at 2.26 Å)", "O20": "1 W at 1.97 Å and 3 Bi (1 at 2.31, 1 at 2.38 and 1 at 2.79 Å)", "O21": "3 Bi (1 at 2.22, 1 at 2.24 and 1 at 2.36 Å)", "O23": "4 Bi (2 at 2.17 to 2.21 and 2 at 2.57 to 2.73 Å, the nearest two 123° apart)", "O27": "1 W at 2.19 Å and 3 Bi (1 at 2.24, 1 at 2.37 and 1 at 2.38 Å)", "O29": "3 Bi (1 at 2.16, 1 at 2.29 and 1 at 2.87 Å) and 1 W at 2.20 Å", "O30": "3 Bi (1 at 2.09, 1 at 2.17 and 1 at 2.79 Å, the nearest two 134° apart)", "O31": "3 Bi (1 at 2.07, 1 at 2.35 and 1 at 2.65 Å, the nearest two 124° apart)", "O33": "4 Bi (1 at 2.09, 2 at 2.37 to 2.41 and 1 at 2.72 Å)", "O34": "3 Bi (1 at 2.11, 1 at 2.24 and 1 at 2.38 Å)"}, "shortest_distances_of_other_pairs_Å": {"Bi–W": 3.4, "Bi–Bi": 3.55}, "lowest_mixture_of_other_formulas": [{"formula": "Bi2WO6", "space_group": "Pca2_1", "share_of_atoms": 0.5, "formation_energy_eV_per_atom": -1.84, "structure_is_from": "the Materials Project"}, {"formula": "Bi2O3", "space_group": "P2_1/c", "share_of_atoms": 0.494, "formation_energy_eV_per_atom": -1.373, "structure_is_from": "the Materials Project"}, {"formula": "Bi", "share_of_atoms": 0.006}], "energy_above_that_mixture_meV_per_atom": 49}, "structure": {"cell": {"a": 10.341, "b": 10.463, "c": 10.461, "alpha": 108.44, "beta": 105.95, "gamma": 113.5}, "sites": [["Bi", "1a", 0, 0, 0], ["Bi", "1a", 0.0115, 0.3308, 0.8562], ["Bi", "1a", 0.1686, 0.063, 0.6854], ["Bi", "1a", 0.2251, 0.387, 0.5405], ["Bi", "1a", 0.2546, 0.7393, 0.4792], ["Bi", "1a", 0.335, 0.103, 0.3966], ["Bi", "1a", 0.411, 0.8191, 0.1866], ["Bi", "1a", 0.4549, 0.1437, 0.0653], ["Bi", "1a", 0.5175, 0.4861, 0.9263], ["Bi", "1a", 0.5844, 0.848, 0.8497], ["Bi", "1a", 0.6783, 0.5384, 0.6707], ["Bi", "1a", 0.715, 0.9201, 0.5848], ["Bi", "1a", 0.7627, 0.2514, 0.457], ["Bi", "1a", 0.8078, 0.5926, 0.359], ["Bi", "1a", 0.8768, 0.9402, 0.2773], ["Bi", "1a", 0.9031, 0.3014, 0.1601], ["Bi", "1a", 0.9681, 0.6614, 0.083], ["W", "1a", 0.0783, 0.6682, 0.7689], ["W", "1a", 0.3243, 0.4261, 0.2467], ["W", "1a", 0.6215, 0.2153, 0.8178], ["O", "1a", 0.05, 0.9364, 0.2024], ["O", "1a", 0.064, 0.2517, 0.0797], ["O", "1a", 0.1554, 0.8752, 0.8316], ["O", "1a", 0.1778, 0.6722, 0.9479], ["O", "1a", 0.1985, 0.6453, 0.6787], ["O", "1a", 0.2218, 0.5031, 0.3558], ["O", "1a", 0.2881, 0.272, 0.667], ["O", "1a", 0.2765, 0.7947, 0.3016], ["O", "1a", 0.2942, 0.2906, 0.372], ["O", "1a", 0.3264, 0.5337, 0.1437], ["O", "1a", 0.3311, 0.2602, 0.1139], ["O", "1a", 0.4476, 0.0638, 0.6453], ["O", "1a", 0.3851, 0.0226, 0.2101], ["O", "1a", 0.517, 0.276, 0.9359], ["O", "1a", 0.4984, 0.8075, 0.6099], ["O", "1a", 0.5429, 0.6063, 0.7883], ["O", "1a", 0.5255, 0.5514, 0.3845], ["O", "1a", 0.5928, 0.2839, 0.5137], ["O", "1a", 0.6421, 0.4118, 0.8101], ["O", "1a", 0.66, 0.1187, 0.9462], ["O", "1a", 0.6391, 0.9975, 0.4022], ["O", "1a", 0.6779, 0.3311, 0.2518], ["O", "1a", 0.7632, 0.6424, 0.1138], ["O", "1a", 0.7763, 0.8838, 0.7923], ["O", "1a", 0.7586, 0.1486, 0.7271], ["O", "1a", 0.8167, -0.0223, 0.0711], ["O", "1a", 0.8706, 0.3852, 0.9881], ["O", "1a", 0.8921, 0.5881, 0.5779], ["O", "1a", 0.9128, 0.6739, 0.8614], ["O", "1a", 0.9896, 0.1959, 0.4033], ["O", "1a", 1.0184, 0.8951, 0.4581], ["O", "1a", 0.9463, 0.4129, 0.6941], ["O", "1a", 0.9771, 0.568, 0.2991], ["O", "1a", 0.9934, 0.1076, 0.7137]], "relaxed_in": "r²SCAN+U (U = 3 eV on W)", "before_relaxation": {"source": "a calculated one from the Materials Project", "space_group": "P1", "cell": {"a": 10.274, "b": 10.41, "c": 10.418, "alpha": 107.61, "beta": 106.17, "gamma": 113.21}, "sites": [["Bi", "1a", 0, 0, 0], ["Bi", "1a", 0.0257, 0.3337, 0.8724], ["Bi", "1a", 0.1607, 0.0474, 0.7055], ["Bi", "1a", 0.2063, 0.3988, 0.5717], ["Bi", "1a", 0.2477, 0.7459, 0.499], ["Bi", "1a", 0.3336, 0.0919, 0.4112], ["Bi", "1a", 0.4065, 0.7995, 0.1933], ["Bi", "1a", 0.4641, 0.1409, 0.0783], ["Bi", "1a", 0.4923, 0.4741, 0.9464], ["Bi", "1a", 0.57, 0.8452, 0.8595], ["Bi", "1a", 0.6589, 0.5397, 0.6817], ["Bi", "1a", 0.7197, 0.9035, 0.6], ["Bi", "1a", 0.7491, 0.2248, 0.4694], ["Bi", "1a", 0.7957, 0.5871, 0.3576], ["Bi", "1a", 0.8637, 0.9401, 0.2812], ["Bi", "1a", 0.892, 0.285, 0.1591], ["Bi", "1a", 0.9654, 0.6564, 0.1025], ["W", "1a", 0.0682, 0.6591, 0.7772], ["W", "1a", 0.3336, 0.4324, 0.286], ["W", "1a", 0.618, 0.2181, 0.7953], ["O", "1a", 0.0488, 0.9394, 0.2122], ["O", "1a", 0.0916, 0.264, 0.1158], ["O", "1a", 0.1598, 0.8769, 0.8527], ["O", "1a", 0.1723, 0.6559, 0.9602], ["O", "1a", 0.213, 0.6575, 0.6949], ["O", "1a", 0.2264, 0.5137, 0.3898], ["O", "1a", 0.2394, 0.2833, 0.722], ["O", "1a", 0.2723, 0.8087, 0.3151], ["O", "1a", 0.3182, 0.3189, 0.4178], ["O", "1a", 0.3321, 0.5476, 0.1751], ["O", "1a", 0.3718, 0.2865, 0.1608], ["O", "1a", 0.4022, 0.0539, 0.6362], ["O", "1a", 0.4314, 0.0468, 0.2527], ["O", "1a", 0.4861, 0.2525, 0.9235], ["O", "1a", 0.4998, 0.8214, 0.6291], ["O", "1a", 0.501, 0.5864, 0.7878], ["O", "1a", 0.544, 0.5805, 0.4244], ["O", "1a", 0.6025, 0.2644, 0.5848], ["O", "1a", 0.6293, 0.422, 0.8327], ["O", "1a", 0.6524, 0.1179, 0.9279], ["O", "1a", 0.6543, 0.9592, 0.3965], ["O", "1a", 0.7004, 0.3172, 0.2604], ["O", "1a", 0.7517, 0.6383, 0.1352], ["O", "1a", 0.7543, 0.8304, 0.7981], ["O", "1a", 0.7589, 0.1485, 0.7185], ["O", "1a", 0.8167, 0.0099, 0.0762], ["O", "1a", 0.8739, 0.3862, 0.9809], ["O", "1a", 0.8948, 0.5901, 0.5858], ["O", "1a", 0.9048, 0.6521, 0.8572], ["O", "1a", 0.9644, 0.1993, 0.4043], ["O", "1a", 0.9658, 0.8887, 0.4759], ["O", "1a", 0.9763, 0.4081, 0.6916], ["O", "1a", 0.9801, 0.5822, 0.3013], ["O", "1a", 0.9963, 0.0807, 0.7915]]}}, "notes_on_the_results": {"notes": ["DFT reaches this structure both by itself and after a learned potential has taken the relaxation's first steps. No distortion of lower symmetry was looked for, except any that an order of spins or orbitals brings, so the crystal may be unstable against one.", "The crystal's relaxation moved far from the starting structure.", "Through its 4 to 7 O, each Bi shares edges with 0 to 8 Bi and 0 to 3 W, and corners with 2 to 8 Bi and 0 to 3 W. Through its 6 O, W1 shares edges with 5 Bi, and corners with 6 Bi. Through their 6 O, W2 and W3 each share edges with 4 Bi, and corners with 6 Bi.", "The magnetic order is undecided, since the lowest states are too close to rank with confidence. The spins lie 10.3 Å or more apart and hardly couple, so they would be paramagnetic at all but the lowest temperatures.", "Occupations of the d shells' natural orbitals, out of 1 for each spin, with U = 3 eV on W: W1, 0.39 × 2, 0.35 × 2, 0.34 in both spins; W2, 0.40, 0.38, 0.35 × 2, 0.33 in both spins; W3, majority 0.95, 0.38, 0.35, 0.32, 0.31 and minority 0.36, 0.34, 0.29, 0.28, 0.17.", "The electrons with a U may settle in several states, and this is the lowest that a search found in this cell.", "The band gap runs from the top of the valence bands at the zone-boundary point k = (0, 0.5, −0.5) in the majority spin to the bottom of the conduction bands at the zone-boundary point k = (0.5, 0, 0) in the other. The least direct gap within one spin lies at the zone-boundary point k = (0.5, 0, 0). Here k is in the reciprocal axes of the conventional cell.", "Its band edges weren't searched for again with spin–orbit coupling, so its gap with that may be too wide."]}, "run_times": {"relaxation_and_ground_state": ["The learned potential PET-MAD, first guess at the structure, which DFT may not use (54 atoms): 33 s on 4 vCPUs (AMD EPYC).", "r²SCAN+U single point, 5 runs (54 atoms, spin-polarised): from 52 s (8 k-points, light settings) to 15 min (18 k-points) on 4 vCPUs, summing to 25 min.", "r²SCAN+U single point, 3 runs (spin-polarised): from 64 s (54 atoms, 18 k-points) to 8.0 min (108 atoms, 32 k-points) on 16 vCPUs, summing to 12 min.", "r²SCAN+U search for the lowest filling of the orbitals (54 atoms, 8 k-points, spin-polarised, light settings): 26 s on one H100 GPU.", "r²SCAN+U search for the lowest filling of the orbitals (54 atoms, 8 k-points, spin-polarised, light settings): 4.1 min on 16 vCPUs (AMD EPYC).", "r²SCAN+U search for the lowest filling of the orbitals (54 atoms, 8 k-points, spin-polarised, light settings): 3.3 min on 4 vCPUs (AMD EPYC).", "r²SCAN+U relaxation (54 atoms, 3×3×3 k-mesh, spin-polarised, 9 steps): 5.3 min on 16 vCPUs (Intel Xeon).", "r²SCAN+U relaxation, 2 runs (54 atoms, 8 k-points, spin-polarised, 15 steps): 10 s each on one H100 GPU.", "r²SCAN+U single point, 13 runs (light settings): from 26 s (54 atoms, 18 k-points) to 95 s (108 atoms, 9 k-points, spin-polarised) on 16 vCPUs (AMD EPYC), summing to 14 min.", "r²SCAN+U single point with band energies (54 atoms, 4×4×4 k-mesh, bands at 36 k-points, spin-polarised): 2.6 min on 16 vCPUs (AMD EPYC).", "r²SCAN+U single point with band energies, 2 runs (54 atoms, spin-polarised): 5 s (8 k-points, bands at 11 k-points) and 9 s (4×4×4 k-mesh, bands at 22 k-points) on one H100 GPU.", "r²SCAN+U+SOC single point with band energies (54 atoms, 8 k-points, bands at 11 k-points): 11 min on 32 vCPUs (AMD EPYC).", "Together these used 18 vCPU-hours and 60 s of an H100."]}}